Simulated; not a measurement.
{"formula": "C6H12O4·H2O", "space_group": "C2", "property": "a calculation that gave no result", "of": {"calculation": "a switching path"}, "method": {"name": "a switching path, for the crystal as relaxed in r²SCAN+rVV10", "program": "The DFT code for the ground state"}, "notes": ["The remaining notes are on the crystal's structure and ground state.", "In a crystal of molecules, the gap in r²SCAN+rVV10 was typically 35 to 45% narrower than by G₀W₀ in our tests."], "caution": "The crystal's structure or ground state is in some doubt; see the notes after the results.", "structure": {"cell": {"a": 10.473, "b": 7.233, "c": 5.047, "beta": 103.13}, "sites": [["C", "4c", 0.0741, 0, 0.524], ["C", "4c", 0.0752, 0.6498, 0.5314], ["C", "4c", 0.1305, 0.8257, 0.6772], ["H", "4c", 0.0443, 0.2661, 0.8891], ["H", "4c", 0.0813, 0.5245, 0.1862], ["H", "4c", 0.1001, 0.0055, 0.3246], ["H", "4c", 0.1112, 0.5292, 0.6589], ["H", "4c", 0.1079, 0.8271, 0.8784], ["H", "4c", 0.22, 0.1596, 0.7018], ["H", "4c", 0.2373, 0.8252, 0.7072], ["O", "2a", 0, 0.3455, 0], ["O", "4c", 0.1181, 0.638, 0.2825], ["O", "4c", 0.1236, 0.1614, 0.6754]], "relaxed_in": "r²SCAN+rVV10", "starting_structure": "a measured one from the Crystallography Open Database"}, "ground_state": {"method": "r²SCAN+rVV10", "program": "dft", "energy_above_hull_meV_per_atom": 123, "magnetic_order": "none"}, "notes_on_the_results": {"notes": ["The polarisation would be the change from a reference, a non-polar structure halfway to the reversed crystal, and each near one that DFT was given couldn't be relaxed, or changed too far as it relaxed. The search went on to far references, which take a large shear, or a shift of over 1.2 Å for some atom or 0.56 Å as a root mean square. Their paths' values are printed only for comparison, since a real crystal may well not switch by so long a route. A far one, in space group I222, lies 314 meV per atom above the crystal. Its unrelaxed path's barrier is 653 meV per atom, and it carries 42.8 μC/cm². A far one, in space group I222, lies 319 meV per atom above the crystal. It gives no firm polarisation, since on the way to it the gap closes, or falls under 0.15 eV, in r²SCAN+rVV10 (whose gaps are usually too narrow). Followed across the little gap that is left, its path gives a polarisation of 19.5 μC/cm² along −b and a barrier of at most 800 meV per atom, which are too unsure to be given as values. Of four far references that were found, DFT was given only the two that a learned potential, PET-OMat, chose after relaxing each itself. No value here is the potential's.", "The remaining notes are on the crystal's structure and ground state.", "Its volume ends 6% smaller than in the measured structure from which it began. The calculation leaves out thermal and zero-point expansion.", "Learned potentials relaxed some other structures of this formula and put them higher, and DFT didn't calculate them, so one may still be lower."]}, "run_times": {"this_calculation": ["r²SCAN+rVV10 relaxation, 8 runs (25 atoms): from 5 s (72 k-points, 2 steps) to 28 s (72 k-points, 20 steps) on 16 vCPUs (Intel Xeon), summing to 1.8 min.", "The learned potential PET-OMat, screening of polarisation-switching paths (25 atoms, 4 paths): 50 s on 4 vCPUs (AMD EPYC).", "r²SCAN+rVV10 single point with band energies, 4 runs (25 atoms): from 6 s (45 k-points, bands at 55 k-points) to 14 s (5×5×5 k-mesh, bands at 100 k-points) on 16 vCPUs (Intel Xeon), summing to 39 s.", "r²SCAN+rVV10 single point with Berry-phase polarisation, 22 runs (25 atoms): from 11 s (7×7×7 k-mesh) to 29 s (8×8×8 k-mesh) on 16 vCPUs (Intel Xeon), summing to 6.5 min.", "Together these used 2.5 vCPU-hours."]}}